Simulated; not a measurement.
{"series": "Capture at the levels of Se_Ge in germanium", "what_changes": "the charge", "about": "These values are gathered from the members' own records, and the series may have further members that aren't given here. A pair of members is compared in the methods that have both. The methods disagree on it if two put it in opposite orders, each by more than any stated margin, and it's otherwise too close to tell if one is within that margin. Signs are counted likewise. A percentage is null where the mean size is within the margin. Agreement between methods doesn't show that they're right.", "quantities": [{"quantity": "the level above the valence band, in eV", "methods_and_checks": ["DFT, in supercells of 120 to 224 sites, with the screened hybrid HSE06, r²SCAN with 1/ε∞ of exact exchange (DD-r²SCAN), the middle-range hybrid HISS and plain r²SCAN. Each has its own band edges and its own curves, along the line between the two charges' minima. A small v is a vacancy. HSE06's levels passed their lab check, missing 55 measured ones, mostly in Si, Ge and GaN, by 0.13 eV on average (10% of the gap), while HISS's and r²SCAN's failed it. HSE06's differences within a host missed by 0.14 eV, nearly their own mean size, its only three in oxides were about 0.4 eV too shallow, and no gate oxide or silicon nitride was checked."], "members": [{"member": "(+2/+1)", "HSE06": 0.3, "DD-r²SCAN": 0.2, "HISS": 0.51, "r²SCAN": 0.04}, {"member": "(+1/0)", "HSE06": 0.58, "DD-r²SCAN": 0.49, "HISS": 0.82}]}, {"quantity": "the mean of the two charges' relaxation energies, in eV", "methods_and_checks": ["DFT, in supercells of 120 to 224 sites, with the screened hybrid HSE06, r²SCAN with 1/ε∞ of exact exchange (DD-r²SCAN), the middle-range hybrid HISS and plain r²SCAN. Each has its own band edges and its own curves, along the line between the two charges' minima. A small v is a vacancy. These missed their lab check: 20 in HSE06, mostly in GaN, were too large by 0.17 eV on average (53% of their mean), as an offset and not a factor, though changes within a host were good to 28%."], "members": [{"member": "(+2/+1)"}, {"member": "(+1/0)"}]}, {"quantity": "the classical barrier to capturing a hole, in eV, where the level is in the gap and the curves give one under 2.5", "methods_and_checks": ["DFT, in supercells of 120 to 224 sites, with the screened hybrid HSE06, r²SCAN with 1/ε∞ of exact exchange (DD-r²SCAN), the middle-range hybrid HISS and plain r²SCAN. Each has its own band edges and its own curves, along the line between the two charges' minima. A small v is a vacancy. These missed their lab check: half of 16 in HSE06 were 0.12 to 2.3 eV where the measured activation energy is under 0.09, so a high one doesn't show that the real capture is slow."], "members": [{"member": "(+2/+1)"}, {"member": "(+1/0)", "note": "HSE06's is over 2.5."}]}]}